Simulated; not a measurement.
{"formula": "CaMg2I6", "space_group": "C2/m", "property": "effective masses", "method": {"name": "r²SCAN+rVV10 without spin–orbit coupling or phonons, as the bare bands' conductivity masses, averaged over each edge's carriers at 300 K", "program": "The DFT code and BoltzTraP2 26.3.1", "known_error": "In our tests against HSE06 with spin–orbit coupling, r²SCAN's mean masses were 8% off for the electrons of 12 semiconductors and 13% off for the holes of nine, which were mostly too light."}, "notes": ["A carrier's mass is the harmonic mean over directions.", "The distance to the next band is the least at one k-point, among the states within 0.1 eV of the edge.", "Spin–orbit coupling on its heavy atoms can change the masses markedly.", "Coordinates of k are in the reciprocal axes of the conventional cell.", "The remaining notes are on the crystal's structure and ground state.", "The gap of a halide in r²SCAN+rVV10 is typically 25 to 35% too narrow, by our tests.", "With spin–orbit coupling a gap in r²SCAN+rVV10 is usually too narrow, so it needn't be nearer the real one than the gap without."], "caution": "Some of these results are doubtful; see the notes after them.", "values": {"electron_mass_mₑ": 1.1, "electron_masses_by_direction_mₑ": {"along b": 0.59, "at 17° from [101]": 1.2, "at 8° from [10−1]": 3.8}, "electron_mass_within_layers_mₑ": 0.8, "electron_density_of_states_mass_mₑ": 3.0, "effective_density_of_conduction_states_at_300_K_per_cm3": 1.3e+20, "conduction_bottom_at": "near k = (0.96, 0.44, −0.09)", "distance_to_the_next_conduction_band_eV": 0.13, "hole_mass_mₑ": 1.1, "hole_masses_by_direction_mₑ": {"along [10−1]": 0.51, "along b": 2.4, "at 24° from [101]": 2.6}, "hole_mass_within_layers_mₑ": 2.5, "hole_density_of_states_mass_mₑ": 1.6, "effective_density_of_valence_states_at_300_K_per_cm3": 5.3e+19, "valence_top_at": "Γ", "distance_to_the_next_valence_band_eV": 0.01}, "structure": {"cell": {"a": 15.767, "b": 4.245, "c": 10.141, "beta": 105.09}, "sites": [["Ca", "2a", 0, 0, 0], ["Mg", "4i", 0.3315, 0, 0.6624], ["I", "4i", 0.0357, 0, 0.3161], ["I", "4i", 0.3017, 0, 0.3656], ["I", "4i", 0.3533, 0, 0.9594]], "relaxed_in": "r²SCAN+rVV10", "starting_structure": "a calculated one from the Alexandria database"}, "ground_state": {"method": "r²SCAN+rVV10", "program": "dft", "energy_above_hull_meV_per_atom": 11, "magnetic_order": "none"}, "notes_on_the_results": {"notes": ["HSE06 puts the conduction bottom at Γ, so the electrons' masses may differ from these.", "The remaining notes are on the crystal's structure and ground state.", "Learned potentials relaxed some other structures of this formula and put them higher, and DFT didn't calculate them, so one may still be lower."]}, "run_times": {"this_property": ["r²SCAN+rVV10 single point with band energies, 6 runs (9 atoms, 36 k-points): from 12 s (bands at 56 k-points) to 28 s (bands at 320 k-points) on 16 vCPUs, summing to 1.8 min.", "r²SCAN+rVV10 single point with band energies (9 atoms, 36 k-points, bands at 1 k-point): 12 s on 4 vCPUs (Intel Xeon).", "BoltzTraP2, band interpolation and Boltzmann transport (9 atoms, 8 bands, 725 irreducible k-points): 30 s on 4 vCPUs (Intel Xeon).", "Together these used 32 vCPU-minutes."]}}